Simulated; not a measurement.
{"formula": "Ag2CuPt2O6", "space_group": "C2/m", "property": "relaxed structure and formation energy", "method": {"name": "r²SCAN+U (U = 3 eV on Cu)", "program": "our DFT code", "known_error": "On oxides, oxysalts and halides of mono- and divalent Cu in our tests, each left out of the fit of its elements' energies, it missed measured formation enthalpies by 0.02 eV per atom on average. Its competing phases and elements may have used any of our builds. Put on one zero, their energies agreed within 0.13 meV per atom in nine of ten, but about one magnetic run in fifty ended in another state."}, "notes": ["A learned potential took the relaxation's first steps, and DFT finished it. No distortion of lower symmetry was looked for, except any that an order of spins or orbitals brings, so the crystal may be unstable against one.", "The values with spin–orbit coupling rest on a further run, with no atom moved and the spins started along c. All the others leave it out. In our tests on six compounds, our DFT code and VASP differed by 0.01 eV per atom on average in the coupling's effect on the formation energy.", "The hull is built from a list of measured and predicted phases of these elements, in the same method. Most of those were relaxed by a learned potential and then loosely by DFT, which in a few left the potential's cell as it was.", "The energies of the metals with a U, and of O₂, F₂ and Cl₂, each have a shift that is fitted to measured formation enthalpies.", "A label such as O1 counts that element's sites, in the structure's order.", "The formation energy is relative to fcc Ag, Cu's fitted energy, fcc Pt and O₂'s fitted energy.", "Our list of phases has no other structure of this formula, so none was compared.", "Its gap is called direct or indirect in the zone of the magnetic cell, which is twice as large as the crystal's primitive cell and folds its bands.", "In our tests on ten oxides and oxychlorides of divalent Cu, the gap in r²SCAN with a U missed measured ones by 0.4 eV on average, and was from 1.0 too narrow to 0.4 too wide.", "r²SCAN+U can choose the wrong magnetic order, or give one to a crystal that really has none.", "Where Cu is beyond divalent, the gap and the moments can be false: r²SCAN with a U gave both to LaCuO₃, whose films are paramagnetic metals (Wang et al., arXiv:2504.07369, 2025)."], "caution": "Some of these results are doubtful; see the notes after them.", "values": {"formation_energy_eV_per_atom": -0.597, "energy_above_hull_meV_per_atom": 12, "band_gap_eV": 1.27, "gap_is_direct": false, "least_direct_gap_eV": 1.43, "density_g_per_cm3": 8.25, "volume_Å3_per_atom": 14.0, "magnetic_order": "antiferromagnetic", "kind_of_order_is_decided_in_this_method": true, "net_moment_μB_per_formula_unit": 0.0, "formation_energy_with_spin_orbit_eV_per_atom": -0.612, "band_gap_with_spin_orbit_eV": 1.3, "dimensions_of_bonding": 3, "is_polar": false, "nearest_neighbours_Å": {"Cu–O": 1.99, "Pt–O": 2.02, "Ag–O": 2.09}, "neighbours": {"Ag": "2 O at 2.09 Å (178° apart) and 2 Ag at 2.96 Å", "Cu": "6 O (2 at 1.99 and 4 at 2.13 Å) [CuO₆ octahedron, angles 79 to 101°]", "Pt": "6 O (4 at 2.02 and 2 at 2.04 Å) [PtO₆ octahedron, angles 80 to 100°]", "O1": "1 Cu at 1.99 Å and 2 Pt at 2.02 Å", "O2": "2 Pt at 2.02 and 2.04 Å, 1 Ag at 2.09 Å and 1 Cu at 2.13 Å"}, "shortest_distances_of_other_pairs_Å": {"Cu–Pt": 3.06, "Pt–Pt": 3.08, "Ag–Pt": 3.53, "Ag–Cu": 3.65}, "lowest_mixture_of_other_formulas": [{"formula": "Ag2CuPtO4", "space_group": "P2/m", "share_of_atoms": 0.485, "formation_energy_eV_per_atom": -0.564, "structure_is_from": "our own calculations"}, {"formula": "AgPt3O6", "space_group": "Cmmm", "share_of_atoms": 0.303, "formation_energy_eV_per_atom": -0.669, "structure_is_from": "Alexandria"}, {"formula": "AgPtO3", "space_group": "Cmmm", "share_of_atoms": 0.151, "formation_energy_eV_per_atom": -0.552, "structure_is_from": "our own calculations"}, {"formula": "CuO", "space_group": "C2/c", "share_of_atoms": 0.061, "formation_energy_eV_per_atom": -0.813, "structure_is_from": "the Materials Project"}], "energy_above_that_mixture_meV_per_atom": 12}, "structure": {"cell": {"a": 5.282, "b": 9.397, "c": 7.062, "beta": 118.5}, "sites": [["Ag", "4g", 0, 0.3217, 0], ["Cu", "2c", 0, 0, 0.5], ["Pt", "4h", 0, 0.3361, 0.5], ["O", "4i", 0.2324, 0, 0.3466], ["O", "8j", 0.275, 0.1743, 0.6639]], "relaxed_in": "r²SCAN+U (U = 3 eV on Cu)", "before_relaxation": {"source": "a calculated one from the Alexandria database", "space_group": "C2/m", "cell": {"a": 5.377, "b": 9.427, "c": 6.308, "beta": 111.2}, "sites": [["Ag", "4g", 0, 0.1717, 0], ["Cu", "2c", 0, 0, 0.5], ["Pt", "4h", 0, 0.3344, 0.5], ["O", "4i", 0.249, 0, 0.3328], ["O", "8j", 0.2497, 0.179, 0.6819]]}}, "notes_on_the_results": {"notes": ["The crystal's relaxation moved far from the starting structure.", "Through its 6 O, Cu shares edges with 6 Pt. Through its 6 O, Pt shares edges with 3 Cu and 3 Pt. That count leaves out Ag.", "Occupations of the d shells' natural orbitals, out of 1 for each spin, with U = 3 eV on Cu: Cu, majority 1.00 × 3, 0.99 × 2 and minority 1.00 × 3, 0.99, 0.32.", "The electrons with a U may settle in several states, and this is the lowest that a search found in this cell."]}, "run_times": {"relaxation_and_ground_state": ["The learned potential PET-MAD, first guess at the structure, which DFT may not use (11 atoms): 14 s on 4 vCPUs (AMD EPYC).", "Our DFT code, r²SCAN+U single point, 9 runs: from 9 s (11 atoms, 80 k-points, light settings) to 19 s (22 atoms, 18 k-points, spin-polarised, light settings) on 4 vCPUs (AMD EPYC), summing to 2.4 min.", "Our DFT code, r²SCAN+U single point, 12 runs (spin-polarised): from 8 s (11 atoms, 180 k-points, light settings) to 26 s (22 atoms, 120 k-points) on 16 vCPUs (AMD EPYC), summing to 3.0 min.", "Our DFT code, r²SCAN+U search for the lowest filling of the orbitals, 2 runs (spin-polarised, light settings): 20 s (22 atoms, 8 k-points) and 22 s (11 atoms, 3×3×3 k-mesh) on 4 vCPUs (AMD EPYC).", "Our DFT code, r²SCAN+U relaxation, 2 runs (11 atoms, spin-polarised): 11 s (120 k-points, 2 steps) and 46 s (180 k-points, 20 steps) on 16 vCPUs (AMD EPYC).", "Our DFT code, r²SCAN+U single point with band energies, 4 runs (22 atoms, spin-polarised): from 14 s (24 k-points, bands at 15 k-points) to 44 s (120 k-points, bands at 68 k-points) on 16 vCPUs (AMD EPYC), summing to 2.4 min.", "Our DFT code, r²SCAN+U+SOC single point with band energies (22 atoms, 24 k-points, bands at 15 k-points): 43 s on 16 vCPUs (AMD EPYC).", "Together these used 2.1 vCPU-hours."]}}